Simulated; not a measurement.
{"formula": "PaI4Cl", "space_group": "I4/m", "property": "orbital make-up of the electronic states", "method": {"name": "r²SCAN+rVV10, with Löwdin's projections of the states", "program": "our DFT code", "known_error": "In our tests on 61 crystals, our DFT code and VASP agreed within 0.05 eV on a centre and 1 point on a share nine times in ten, but another choice of orbitals often changes a share by 10 to 60% of itself, and typically moves a centre by 0.1 eV, or by 0.3 for an early metal's d and 0.7 for a metal's p."}, "notes": ["Our DFT code projects the states on free atoms' orbitals, made orthogonal by Löwdin's method, and our own script averages over energy, so counts and shares are approximate.", "A shell's centre is the mean energy of the middle 80% of its filled states, over all its element's atoms, and its marks are the means around their 10% and 90% points. Its count includes its share of the bonds, so a formally empty shell has one too.", "Energies are from the valence-band top, and states are counted down to −12 eV, or −17 for Pa 6d, I 5p and Cl 3p. A shell may have gaps between its marks, so its centre is a mean and needn't be a level. Weight in a distant band can pull a mark far out, and the centre too.", "In reality the 5f states of Pa are much changed by spin–orbit coupling and by correlation, which are left out, so their figures are only a rough guide.", "The shares of the highest filled and the lowest empty state are means over any states that are degenerate with them. Those within 0.3 eV can differ, since a flatter band nearby can outweigh that state.", "The rest of the states lies in shells that aren't named, such as most elements' outer s, or in no orbital, as between the atoms. Most metals' empty p shells aren't projected on, so their neighbours' counts and shares take in part of that weight.", "The d shell of Pa is wide enough to take in part of the neighbours' states, so its weight in the filled states can be too high.", "These states are calculated without spin–orbit coupling, which would split I 5p.", "The remaining notes are on the crystal's structure and ground state.", "Few compounds of Pa have been made, so a missing competing phase is likelier than usual.", "Where empty 5f levels set the gap, that in r²SCAN+rVV10 can be far narrower than a hybrid functional's, and we haven't tested it against measurement.", "With spin–orbit coupling a gap in r²SCAN+rVV10 is usually too narrow, so it needn't be nearer the real one than the gap without."], "structure": {"cell": {"a": 9.681, "c": 5.392}, "sites": [["Pa", "2a", 0, 0, 0], ["I", "8h", 0.0843, 0.2859, 0], ["Cl", "2b", 0, 0, 0.5]], "relaxed_in": "r²SCAN+rVV10", "starting_structure": "a calculated one from the Alexandria database"}, "values": {"filled_shells": {"Pa 6d": {"electrons_per_atom": 2.7, "centre_eV": null, "lower_mark_eV": null, "upper_mark_eV": -0.9}, "Pa 5f": {"electrons_per_atom": 1.7, "centre_eV": -1.08, "lower_mark_eV": -3.2, "upper_mark_eV": -0.4}, "I 5p": {"electrons_per_atom": 5.1, "centre_eV": -1.29, "lower_mark_eV": -2.6, "upper_mark_eV": -0.3}, "Cl 3p": {"electrons_per_atom": 5.2, "centre_eV": -3.75, "lower_mark_eV": -5.1, "upper_mark_eV": -2.7}}, "shares_within_0.3_eV_of_the_valence_band_top_percent": {"I 5p": 96, "Pa 5f": 3, "Pa 6d": 1, "the rest": 1}, "shares_within_0.3_eV_of_the_conduction_band_bottom_percent": {"Pa 5f": 94, "I 5p": 4, "Pa 6d": 1, "Cl 3p": 1, "the rest": 1}, "shares_of_the_highest_filled_state_percent": {"I 5p": 97, "Pa 5f": 3, "the rest": 1}, "shares_of_the_lowest_empty_state_percent": {"Pa 5f": 96, "I 5p": 3, "the rest": 1}}, "ground_state": {"method": "r²SCAN+rVV10", "program": "our DFT code", "energy_above_hull_meV_per_atom": 32, "magnetic_order": "none"}, "notes_on_the_results": {"notes": ["Part of Pa 6d lies far down, among the s bands, which pull its lower mark down to −12.3 eV, and can pull its centre too, which comes out at −3.81 eV, so neither is given as a value."]}, "run_times": {"this_property": ["Our DFT code, r²SCAN+rVV10 single point with density of states (6 atoms, 6×6×6 k-mesh, 12×12×12 k-mesh for the density of states): 17 s on 16 vCPUs (AMD EPYC)."]}}